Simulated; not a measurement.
{"series": "The (41-52) twin boundary in hcp crystals", "what_changes": "the crystal", "about": "These values are gathered from the members' own records, and the series may have further members that aren't given here. A pair of members is compared in the methods that have both. The methods disagree on it if two put it in opposite orders, each by more than any stated margin, and it's otherwise too close to tell if one is within that margin. Signs are counted likewise. A percentage is null where the mean size is within the margin. Agreement between methods doesn't show that they're right.", "quantities": [{"quantity": "the boundary's energy, in J/m²", "methods_and_checks": [{"for": ["Co"], "about": "DFT at 0 K in the DFT code, on the lowest form that a search with potentials found, but for any that was set aside. The parted faces keep the boundary's repeat, with no larger reconstruction, and may keep part of the boundary. This sort missed its lab check, of clean boundaries in metals. The median of three of our higher-energy boundaries stood for a polycrystal. The energies were measured hot, and ours are at 0 K. Works of separation are unchecked."}, {"for": ["Ru"], "about": "DFT at 0 K in the DFT code, on the lowest form that a search with potentials found, but for any that was set aside. r²SCAN relaxed it, and PBEsol and RPBE are single points, scaled to their own bulk volumes. The parted faces keep the boundary's repeat, with no larger reconstruction, and may keep part of the boundary. This sort missed its lab check, of clean boundaries in metals. The median of three of our higher-energy boundaries stood for a polycrystal. The energies were measured hot, and ours are at 0 K. Works of separation are unchecked."}], "members": [{"member": "Co"}, {"member": "Ru", "r²SCAN": 2.119, "PBEsol": 2.281, "RPBE": 1.943}]}, {"quantity": "the work of separation, in J/m²", "methods_and_checks": [{"for": ["Co"], "about": "DFT at 0 K in the DFT code, on the lowest form that a search with potentials found, but for any that was set aside. The parted faces keep the boundary's repeat, with no larger reconstruction, and may keep part of the boundary. This sort missed its lab check, of clean boundaries in metals. The median of three of our higher-energy boundaries stood for a polycrystal. The energies were measured hot, and ours are at 0 K. Works of separation are unchecked."}, {"for": ["Ru"], "about": "DFT at 0 K in the DFT code, on the lowest form that a search with potentials found, but for any that was set aside. r²SCAN relaxed it, and PBEsol and RPBE are single points, scaled to their own bulk volumes. The parted faces keep the boundary's repeat, with no larger reconstruction, and may keep part of the boundary. This sort missed its lab check, of clean boundaries in metals. The median of three of our higher-energy boundaries stood for a polycrystal. The energies were measured hot, and ours are at 0 K. Works of separation are unchecked."}], "members": [{"member": "Co"}, {"member": "Ru", "r²SCAN": 4.77, "PBEsol": 5.1, "RPBE": 3.97}]}, {"quantity": "the excess volume, in Å³/Å²", "methods_and_checks": [{"for": ["Co"], "about": "DFT at 0 K in the DFT code, on the lowest form that a search with potentials found, but for any that was set aside. The parted faces keep the boundary's repeat, with no larger reconstruction, and may keep part of the boundary. This sort missed its lab check, of clean boundaries in metals. The median of three of our higher-energy boundaries stood for a polycrystal. The energies were measured hot, and ours are at 0 K. Works of separation are unchecked."}, {"for": ["Ru"], "about": "DFT at 0 K in the DFT code, on the lowest form that a search with potentials found, but for any that was set aside. r²SCAN relaxed it, and PBEsol and RPBE are single points, scaled to their own bulk volumes. The parted faces keep the boundary's repeat, with no larger reconstruction, and may keep part of the boundary. This sort missed its lab check, of clean boundaries in metals. The median of three of our higher-energy boundaries stood for a polycrystal. The energies were measured hot, and ours are at 0 K. Works of separation are unchecked."}], "members": [{"member": "Co"}, {"member": "Ru", "r²SCAN": 0.35}]}]}